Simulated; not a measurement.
{"material": "amorphous Ta₈₉Nb₁₁ oxide", "family": "optical oxide films and glasses", "design": {"base": "Ta", "second": "Nb", "second_percent": 11, "third": null, "third_percent": 0, "fourth": null, "fourth_percent": 0}, "nominal_atomic_percent": {"Nb": 3.14, "O": 71.43, "Ta": 25.43}, "method": "One cell of this glass, which learned potentials quenched from the melt and DFT then relaxed. One cell's values scatter about the glass's. Springs kept the hot anions from pairing. So fast a quench leaves more disorder than a real glass has, and the composition may really crystallise or unmix. VASP then calculated the cells in r²SCAN+rVV10 at one k-point, without spin. A cell counts as relaxed if no force is over 0.15 eV/Å. A learned potential proposes how the ions follow a strain or a field, and directions in which it slides are pinned. That can leave one cell's modulus a fifth too high. The moduli are Voigt's averages, an upper bound. Neighbours are counted within 1.32 times the cation's usual distance to its three nearest anions, and their means are over the cations. The mean bond length averages each kind of bond's median. The formation energy is from the elements' crystals and molecules, whose runs had their own cutoff and k-meshes, with no correction. The electrons' responses are plain r²SCAN's. The spectrum is of independent electrons on a finer mesh, with the empty bands raised by HSE06's shift. Tauc's line is fitted where α is 30,000 to 200,000 per cm, and no gap is given where it ends well below the cells' lowest transitions. The index is at 633 nm, from ε∞ in a finite field, with that spectrum's dispersion.", "check_against_measurements": {"summary": "Against measurements on dense films and bulk glasses of oxides and oxynitrides, this method's mean error, and its root-mean-square error in a change, were: density 1% low and 5% (45 cases); Young's modulus 18% low and 21% (29 cases); index 1% high and 3% (34 cases); dielectric constant κ 3% low and 37% (76 cases); Tauc gap 13% low and 23% (31 cases, and 1 with no value). Over amorphous materials of all sorts, they were 1% high and 2% for 50 bond lengths, and 1% high and 13% for 53 coordination numbers. No formation energy or thermal conductivity was compared.", "properties": {"density": {"bar": "met", "least_change_taken_as_resolved": "12%"}, "Young's modulus": {"bar": "missed, with an error in a change of 21% (23% among films), against a bar of 11% and 64% for predicting no change", "least_change_taken_as_resolved": "26%"}, "refractive index": {"bar": "missed, with an error in a change of 4.1% among films, against a bar of 3.5% and 19% for predicting no change", "least_change_taken_as_resolved": "7%"}, "dielectric constant κ": {"bar": "missed, with an error in a change of 37% (45% among films), against a bar of 15% and 90% for predicting no change", "least_change_taken_as_resolved": "57%"}, "Tauc gap": {"bar": "missed, with an error in a change of 23%, against a bar of 9% and 39% for predicting no change", "least_change_taken_as_resolved": "26%"}, "mean bond length": {"bar": "missed, with an error in a change of 2.7% among films, against a bar of 2% and 22% for predicting no change", "least_change_taken_as_resolved": "4%"}, "mean coordination number": {"bar": "missed, with an error in a change of 13% (15% among films), against a bar of 10% and 69% for predicting no change", "least_change_taken_as_resolved": "17%"}}}, "atoms_in_the_cell": {"Nb": 3, "O": 70, "Ta": 25}, "density_g_per_cm3": 7.06, "youngs_modulus_gpa": 91.676, "mean_coordination": 5.643, "mean_bond_length_angstrom": 1.955, "formation_energy_ev_per_atom": -3.013, "bulk_modulus_gpa": 59.732, "shear_modulus_gpa": 36.841, "failures": [], "structure_from_the_learned_potential": {"cubic_cell_side_angstrom": 11.273, "positions_angstrom": {"Nb": [[6.357, 2.612, 10.748], [2.344, 5.051, 4.08], [0.435, 11.134, 5.652]], "O": [[3.518, 8.098, 6.235], [2.842, 0.59, 9.131], [0.535, 4.381, 6.873], [10.243, 8.032, 6.066], [5.51, 4.458, 6.499], [5.039, 3.211, 2.228], [5.003, 7.788, 2.126], [6.907, 9.148, 2.95], [8.275, 3.572, 3.506], [10.27, 2.661, 8.4], [5.973, 5.364, 4.069], [6.082, 9.624, 7.333], [1.007, 2.209, 0.496], [4.791, 7.957, 9.633], [8.531, 10.534, 8.4], [8.029, 3.489, 6.69], [0.075, 0.728, 9.89], [3.492, 3.649, 4.193], [10.172, 3.796, 10.989], [3.712, 5.141, 8.861], [4.711, 1.722, 11.187], [3.013, 2.976, 7.242], [1.14, 6.861, 4.46], [7.103, 1.304, 9.616], [3.883, 9.572, 3.863], [7.037, 5.783, 1.946], [10.494, 7.87, 8.928], [2.406, 7.401, 11.167], [5.125, 6.912, 7.506], [7.305, 0.921, 6.566], [5.373, 0.434, 2.966], [3.813, 1.195, 5.219], [10.079, 5.315, 4.972], [8.292, 8.08, 7.757], [9.94, 10.617, 6.049], [3.667, 10.487, 7.099], [3.695, 6.679, 4.13], [1.446, 3.593, 9.308], [1.372, 9.549, 5.294], [2.996, 5.383, 6.051], [4.947, 10.194, 0.742], [2.219, 8.324, 2.356], [2.705, 1.428, 2.552], [0.251, 10.801, 1.634], [1.407, 0.923, 6.809], [5.888, 4.044, 9.822], [5.24, 1.621, 7.593], [8.917, 6.418, 10.827], [1.665, 6.549, 8.174], [10.233, 2.687, 5.328], [0.541, 9.24, 10.76], [6.051, 7.535, 5.055], [6.063, 2.64, 4.487], [5.155, 10.585, 9.299], [0.86, 4.044, 3.816], [4.689, 5.936, 0.123], [8.594, 7.198, 3.749], [2.623, 5.463, 2.156], [10.572, 2.256, 2.514], [2.479, 9.022, 8.959], [2.423, 10.8, 0.046], [0.203, 10.065, 8.065], [10.948, 7.361, 1.05], [7.018, 6.13, 9.115], [0.452, 5.882, 10.442], [10.882, 8.65, 3.238], [9.495, 5.365, 7.868], [0.632, 0.678, 4.059], [7.301, 3.186, 0.966], [10.205, 5.107, 2.25]], "Ta": [[1.318, 10.612, 9.611], [10.019, 3.727, 6.916], [3.519, 6.839, 1.272], [4.883, 6.116, 5.767], [4.105, 0.035, 10.679], [10.326, 5.609, 0.43], [2.224, 4.578, 7.751], [5.166, 6.085, 9.509], [0.832, 1.229, 2.103], [9.782, 9.348, 7.542], [0.558, 8.87, 1.625], [5.244, 9.869, 2.568], [6.664, 4.082, 2.702], [1.12, 7.496, 9.622], [3.378, 1.074, 7.064], [10.156, 3.712, 3.673], [8.779, 6.686, 8.88], [6.397, 2.734, 6.317], [6.806, 11.266, 8.083], [6.779, 7.18, 3.333], [4.265, 1.948, 3.495], [10.401, 7.156, 4.5], [2.651, 8.309, 4.594], [4.419, 8.87, 7.917], [0.1, 2.642, 10.086]]}}, "structure_relaxed_by_dft": {"cubic_cell_side_angstrom": 11.168, "positions_angstrom": {"Nb": [[6.086, 2.601, 11.028], [2.328, 4.97, 4.069], [0.32, 11.04, 5.602]], "O": [[3.581, 7.928, 6.186], [2.736, 0.549, 9.027], [0.659, 4.162, 6.646], [10.118, 7.945, 5.949], [5.465, 4.408, 6.466], [5.142, 3.065, 1.949], [5.039, 7.711, 2.175], [6.966, 9.088, 2.91], [8.285, 3.589, 3.493], [10.137, 2.695, 8.282], [5.967, 5.326, 4.042], [6.103, 9.684, 7.198], [1.01, 2.122, 0.416], [4.87, 7.945, 9.552], [8.445, 10.408, 8.459], [7.995, 3.642, 6.448], [11.095, 0.736, 9.739], [3.651, 3.689, 3.976], [10.057, 3.799, 10.951], [3.682, 5.223, 8.746], [4.418, 1.566, 0.017], [3.089, 2.91, 7.341], [1.215, 6.712, 4.524], [6.803, 1.372, 9.725], [3.983, 9.503, 3.975], [7.002, 5.719, 1.884], [10.359, 7.789, 8.772], [2.084, 7.654, 0.218], [5.237, 6.881, 7.453], [7.505, 1.138, 6.761], [5.418, 0.464, 2.886], [3.71, 1.223, 5.092], [10.079, 5.16, 4.981], [8.109, 7.957, 7.683], [9.702, 10.512, 5.959], [3.573, 10.336, 7.017], [3.696, 6.618, 4.024], [1.377, 3.648, 9.234], [1.361, 9.491, 5.292], [3.042, 5.284, 5.978], [4.78, 9.992, 0.796], [2.295, 8.357, 2.499], [2.679, 1.371, 2.479], [0.157, 10.627, 1.579], [1.347, 0.971, 6.694], [5.601, 4.075, 10.18], [5.23, 1.491, 7.373], [8.781, 6.341, 10.692], [1.482, 6.396, 8.081], [10.167, 2.526, 5.219], [0.316, 9.207, 10.5], [6.069, 7.515, 5.007], [6.056, 2.612, 4.379], [5.087, 10.47, 9.198], [0.987, 3.764, 3.767], [4.396, 6.094, 0.117], [8.58, 7.054, 3.686], [2.449, 5.443, 2.15], [10.432, 2.198, 2.376], [2.381, 8.832, 8.917], [2.235, 10.573, 0.03], [0.183, 9.979, 7.814], [10.602, 7.484, 0.958], [6.968, 5.742, 8.907], [0.529, 5.858, 10.499], [10.978, 8.428, 3.171], [9.596, 5.341, 7.772], [0.577, 0.591, 3.966], [7.431, 3.153, 1.015], [10.323, 5.186, 2.337]], "Ta": [[1.175, 10.553, 9.408], [9.957, 3.713, 6.73], [3.399, 6.892, 1.455], [4.894, 6.105, 5.698], [3.956, 11.068, 10.602], [10.225, 5.633, 0.478], [2.196, 4.532, 7.672], [5.15, 6.038, 9.445], [0.796, 1.155, 2.025], [9.589, 9.223, 7.434], [0.676, 8.776, 1.41], [5.265, 9.774, 2.607], [6.676, 4.025, 2.684], [1.043, 7.47, 9.505], [3.309, 1.04, 6.963], [10.17, 3.632, 3.619], [8.657, 6.532, 8.764], [6.391, 2.749, 6.219], [6.783, 0.134, 8.151], [6.76, 7.126, 3.274], [4.23, 1.916, 3.39], [10.371, 7.05, 4.388], [2.622, 8.268, 4.584], [4.539, 8.827, 7.814], [0.023, 2.662, 9.976]]}}, "run_times": ["melt and quench on the learned potential PET-MAD-S 1.6 (with VASP's single points, to correct its pressure), 6 runs (98 atoms): 4,353 to 10,570 s each on 4 vCPUs (AMD EPYC, Intel Xeon).", "r²SCAN+rVV10 relaxation in VASP, 6 runs (98 atoms): 532 to 1,570 s each on 16 vCPUs (AMD EPYC, Intel Xeon).", "r²SCAN response to a field in VASP, 4 runs (98 atoms): 1,392 to 4,024 s each on 16 vCPUs (AMD EPYC, Intel Xeon).", "r²SCAN+rVV10 force constants in VASP, 4 runs (98 atoms): 490 to 1,054 s each on 16 vCPUs (AMD EPYC, Intel Xeon).", "r²SCAN+rVV10 elastic constants in VASP, 6 runs (98 atoms): 915 to 1,708 s each on 16 vCPUs (AMD EPYC, Intel Xeon).", "HSE06 levels in VASP, 4 runs (98 atoms): 247 to 406 s each on 16 vCPUs (AMD EPYC, Intel Xeon).", "r²SCAN optical spectrum in VASP, 4 runs (98 atoms): 523 to 1,354 s each on 16 vCPUs (AMD EPYC, Intel Xeon)."]}